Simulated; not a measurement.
{"formula": "LiCaAlF6", "space_group": "P-31c", "property": "relaxed structure and ground state", "method": {"name": "optB88-vdW", "program": "VASP 6.6.1", "in_general": "The crystal is relaxed with density functional theory in VASP, a plane-wave PAW code, using optB88-vdW, a nonlocal van der Waals functional, with spin. DFT starts from a learned potential's guess (PET-MAD or PET-OMat) where that lies near the starting structure, and from the starting structure too where the guess goes far. A few collinear magnetic orders are tried wherever a moment survives, and the relaxation keeps the starting symmetry unless such an order lowers it. All this is at 0 K, for perfectly ordered crystals, without zero-point energy, spin–orbit coupling or a Hubbard U. VASP gives the energies, forces and stresses, and our own optimiser moves the atoms and the cell, with the stress corrected for the finite cutoff."}, "values": {"volume_Å3_per_atom": 11.71, "density_g_per_cm3": 2.96, "formation_energy_eV_per_atom": -3.82, "band_gap_eV": 7.88, "least_direct_gap_eV": 7.92, "magnetic_order": "none"}, "structure": {"cell": {"a": 5.026, "c": 9.635}, "sites": [["Li", "2c", "1/3", "2/3", 0.25], ["Ca", "2b", 0, 0, 0], ["Al", "2d", "2/3", "1/3", 0.25], ["F", "12i", 0.0276, 0.375, 0.6423]], "relaxed_in": "optB88-vdW", "starting_structure": "a measured one from the Crystallography Open Database", "before_relaxation": {"space_group": "P-31c", "cell": {"a": 5.007, "c": 9.642}, "sites": [["Li", "2c", "1/3", "2/3", 0.25], ["Ca", "2b", 0, 0, 0], ["Al", "2d", "2/3", "1/3", 0.25], ["F", "12i", 0.0311, 0.3769, 0.6434]]}}, "measured": ["Measured at an unlisted temperature: a = 5.007 Å and c = 9.642 Å (Crystallography Reports 38, 446, 1993; COD 9012618). The relaxed volume is 0.7% larger. In the measured cell, the relaxed fractional coordinates put every atom within 0.02 Å of its measured place."], "notes_on_the_results": {"notes": ["Relaxed LiCaAlF₆: space group P-31c, 18 atoms in the primitive cell, 11.71 Å³ per atom, 2.96 g/cm³", "Neighbours: Li has 6 F at 2.01 Å [LiF₆ octahedron, angles 77 to 96°]. Ca has 6 F at 2.28 Å [CaF₆ octahedron]. Al has 6 F at 1.83 Å [AlF₆ octahedron]. F has 1 Al at 1.83 Å, 1 Li at 2.01 Å and 1 Ca at 2.28 Å. The shortest Li–Al distance is 2.90 Å, Li–Ca 3.77 Å and Ca–Al 3.77 Å.", "Formation energy: −3.820 eV per atom, from bcc Li (space group Im-3m), fcc Ca (space group Fm-3m), fcc Al (space group Fm-3m) and F₂ molecules.", "Magnetism: no moments survive from a start with parallel spins.", "Band gap (optB88-vdW): 7.88 eV, indirect, from a point near k = (0.25, 0.17, 0) to Γ. The least direct gap is 7.92 eV, at Γ. Here k is in the reciprocal axes of the conventional cell."]}, "run_times": {"this_calculation": ["VASP, optB88-vdW single point, 2 runs (18 atoms): 43 s (32 k-points, spin-polarised, light settings) and 94 s (108 k-points) on 32 vCPUs (AMD EPYC).", "The learned potential PET-OMat, finite-difference Hessian to precondition DFT's relaxation (18 atoms): 9 s on 4 vCPUs (AMD EPYC).", "VASP, optB88-vdW relaxation (18 atoms, 32 k-points, 3 steps): 94 s on 32 vCPUs (AMD EPYC).", "VASP, optB88-vdW single point with band energies (18 atoms, 48 k-points, bands at 76 k-points): 1.9 min on 32 vCPUs (AMD EPYC).", "Together these used 3.1 vCPU-hours."]}}